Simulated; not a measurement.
{"formula": "Sr3MgZn", "space_group": "Cmcm", "property": "electric field gradients and quadrupole couplings", "method": {"name": "r²SCAN", "program": "dft", "known_error": "In our tests on 74 crystals, 83 quadrupole couplings of various elements lay typically 10% from the measured ones, and within 25% four times in five, though small ones can be far off."}, "notes": ["The gradients are for atoms at rest. Vzz is the tensor's principal value of largest size. A coupling is the size of eQVzz/h, for the isotope's tabulated quadrupole moment Q (Stone, IAEA, INDC(NDS)-0833, 2021). A site's number counts its element's sites in the structure's order."], "caution": "Some of these results are doubtful; see the notes after them.", "values": {"sites": {"Sr1": {"Vzz_1e21_V_per_m2": -0.1, "asymmetry": 0.99, "isotope": "87Sr", "quadrupole_coupling_size_MHz": 0.767, "highest_NQR_line_MHz": 0.117}, "Sr2": {"Vzz_1e21_V_per_m2": 0.83, "asymmetry": 0.03, "isotope": "87Sr", "quadrupole_coupling_size_MHz": 6.12, "highest_NQR_line_MHz": 1.02}, "Sr3": {"Vzz_1e21_V_per_m2": null}, "Mg": {"Vzz_1e21_V_per_m2": -0.01}, "Zn": {"Vzz_1e21_V_per_m2": 0.59, "asymmetry": 0.03, "Vzz_axis": "along b", "isotope": "67Zn", "quadrupole_coupling_size_MHz": 1.73, "highest_NQR_line_MHz": 0.519}}}, "structure": {"cell": {"a": 5.765, "b": 22.575, "c": 5.765}, "sites": [["Sr", "4c", 0, 0.0728, 0.25], ["Sr", "4c", 0, 0.2497, 0.25], ["Sr", "4c", 0, 0.4261, 0.25], ["Mg", "4c", 0, 0.8397, 0.25], ["Zn", "4c", 0, 0.6602, 0.25]], "relaxed_in": "r²SCAN", "starting_structure": "a calculated one from the Alexandria database"}, "ground_state": {"method": "r²SCAN", "program": "dft", "energy_above_hull_meV_per_atom": 59, "magnetic_order": "none"}, "notes_on_the_results": {"notes": ["In 10²¹ V/m², Vzz comes out as +0.13 (asymmetry 0.39) at Sr3. That isn't given as a value, since it changes much with the k-points.", "At Sr1, Sr2 and Mg, a coarser mesh of k-points may change the gradient by up to a quarter, or by 0.04 × 10²¹ V/m² where it is small.", "At Mg the asymmetry comes out as 0.55, and 25Mg's coupling and highest NQR line as 0.069 and 0.02 MHz. Only Vzz is given as a value, and it shows only that the gradient is near zero, since in a metal so small a one may be mostly the k-mesh's noise.", "Where the asymmetry is near 1, Vzz's sign and axis say little."]}, "run_times": {"this_property": ["r²SCAN single point with electric field gradients, 2 runs (10 atoms): 17 s (540 k-points) and 29 s (1,050 k-points) on 16 vCPUs (AMD EPYC)."]}}